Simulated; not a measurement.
{"formula": "VMn2Zn", "space_group": "P4/mmm", "property": "electric field gradients and quadrupole couplings", "method": {"name": "r²SCAN", "program": "dft", "known_error": "In our tests on 74 crystals, none a known magnet or with a U, 83 quadrupole couplings lay typically 10% from the measured ones, but small ones can be far off, and in four salts with nearly degenerate d orbitals Fe's Mössbauer splittings were mostly 1.6 to 3 times too large."}, "notes": ["The gradients are for atoms at rest. Vzz is the tensor's principal value of largest size. A coupling is the size of eQVzz/h, for the isotope's tabulated quadrupole moment Q (Stone, IAEA, INDC(NDS)-0833, 2021).", "The gradients are those of the magnetic state, whose order, uneven filling of the orbitals or slight distortion can give a site a gradient or an asymmetry that the structure's symmetry forbids. Where it makes a site's atoms differ, the largest is given. An NQR line leaves out the hyperfine field of that order, which would split it.", "The remaining notes are on the crystal's structure and ground state.", "r²SCAN can give a metal moments that are too large, or that the real one lacks, and can choose the wrong order.", "r²SCAN's large moments on Mn made several metals' volumes over 5% too large in our tests."], "caution": "Some of these results are doubtful; see the notes after them.", "values": {"sites": {"V": {"Vzz_1e21_V_per_m2": 2.18, "asymmetry": 0.0, "Vzz_axis": "along c (towards a neighbouring Zn)", "isotope": "51V", "quadrupole_coupling_size_MHz": 2.75, "highest_NQR_line_MHz": 0.588}, "Mn": {"Vzz_1e21_V_per_m2": -1.92, "asymmetry": 0.0, "isotope": "55Mn", "quadrupole_coupling_size_MHz": 15.4, "highest_NQR_line_MHz": 4.61}, "Zn": {"Vzz_1e21_V_per_m2": -4.04, "asymmetry": 0.0, "isotope": "67Zn", "quadrupole_coupling_size_MHz": 11.9, "highest_NQR_line_MHz": 3.58}}}, "structure": {"cell": {"a": 3.136, "c": 5.72}, "sites": [["V", "1a", 0, 0, 0], ["Mn", "2h", 0.5, 0.5, 0.2457], ["Zn", "1b", 0, 0, 0.5]], "relaxed_in": "r²SCAN", "starting_structure": "a calculated one from the Alexandria database"}, "ground_state": {"method": "r²SCAN", "program": "dft", "energy_above_hull_meV_per_atom": 0, "magnetic_order": "antiferromagnetic"}, "notes_on_the_results": {"notes": ["By Löwdin's projections, V's d orbitals hold 4.03 electrons, and dxy + dx²−y² − (dxz + dyz)/2 − dz² is +0.04, with z along the axis of Vzz. These counts move charge from anions to cations, so they compare only between sites with like neighbours, and to about 0.03 electron. A positive imbalance makes Vzz more positive, but uneven p orbitals, which aren't counted, often outweigh it.", "At Mn and Zn, a coarser mesh of k-points may change the gradient by up to a quarter, or by 0.04 × 10²¹ V/m² where it is small."]}, "run_times": {"this_property": ["r²SCAN single point with electric field gradients, 2 runs (8 atoms, spin-polarised): 10 s (1,568 k-points) and 21 s (3,380 k-points) on 16 vCPUs (AMD EPYC).", "r²SCAN single point (8 atoms, 726 k-points, spin-polarised): 50 s on 4 vCPUs (Intel Xeon).", "Together these used 12 vCPU-minutes."]}}